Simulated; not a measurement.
{"formula": "Na2Ag2PuSe4", "space_group": "C2/m", "property": "electric field gradients and quadrupole couplings", "method": {"name": "r²SCAN", "program": "dft", "known_error": "In our tests on 74 crystals, none a known magnet or with a U, 83 quadrupole couplings lay typically 10% from the measured ones, but small ones can be far off, and in four salts with nearly degenerate d orbitals Fe's Mössbauer splittings were mostly 1.6 to 3 times too large."}, "notes": ["The gradients are for atoms at rest. Vzz is the tensor's principal value of largest size. A coupling is the size of eQVzz/h, for the isotope's tabulated quadrupole moment Q (Stone, IAEA, INDC(NDS)-0833, 2021). A site's number counts its element's sites in the structure's order.", "Spin–orbit coupling is left out, which can move the gradients at and beside Pu. In our tests it moved some heavy elements' by next to nothing, and Bi's in Bi₂Se₃ by over half.", "The gradients are those of the magnetic state, whose order, uneven filling of the orbitals or slight distortion can give a site a gradient or an asymmetry that the structure's symmetry forbids. Where it makes a site's atoms differ, the largest is given. An NQR line leaves out the hyperfine field of that order, which would split it.", "The remaining notes are on the crystal's structure and ground state.", "A partly filled 5f shell has several states in r²SCAN, and a calculation can end in one that is up to 0.1 eV per atom above the lowest, with another gap and another ranking of the magnetic orders.", "r²SCAN puts the filled 5f levels of plutonium too high and the empty ones too low, so the real gap may be much wider than r²SCAN's.", "r²SCAN can choose the wrong magnetic order, or give one to a crystal that really has none."], "caution": "Some of these results are doubtful; see the notes after them.", "structure": {"cell": {"a": 15.019, "b": 4.18, "c": 7.689, "beta": 115.11}, "sites": [["Na", "4i", 0.1409, 0, 0.5557], ["Ag", "4i", 0.32, 0, 0.016], ["Pu", "2a", 0, 0, 0], ["Se", "4i", 0.209, 0, 0.2262], ["Se", "4i", 0.4946, 0, 0.74]], "relaxed_in": "r²SCAN", "starting_structure": "a calculated one from the Alexandria database"}, "values": {"sites": {"Na": {"Vzz_1e21_V_per_m2": 0.59, "asymmetry": 0.32, "Vzz_axis": "at 79° to its shortest bond (to Se)", "isotope": "23Na", "quadrupole_coupling_size_MHz": 1.49, "highest_NQR_line_MHz": 0.758}, "Ag": {"Vzz_1e21_V_per_m2": 1.15, "asymmetry": 0.66}, "Pu": {"Vzz_1e21_V_per_m2": null}, "Se1": {"Vzz_1e21_V_per_m2": -10.7, "asymmetry": 0.99}, "Se2": {"Vzz_1e21_V_per_m2": 8.81, "asymmetry": 0.19}}}, "ground_state": {"method": "r²SCAN", "program": "dft", "energy_above_hull_meV_per_atom": 13, "magnetic_order": "antiferromagnetic"}, "notes_on_the_results": {"notes": ["In 10²¹ V/m², Vzz comes out as +22.6 (asymmetry 0.36) at Pu. That isn't given as a value, since the f shell may be partly filled, and this calculation can't be relied on for which of its orbitals are filled.", "Where the asymmetry is near 1, Vzz's sign and axis say little.", "The remaining notes are on the crystal's structure and ground state.", "The ground state's moments on plutonium are the spins alone, without the orbital moments that spin–orbit coupling brings. The real moments on plutonium, and their order, may be quite different, or they may vanish.", "The ground state's band edges weren't searched for again with spin–orbit coupling, so its gap with that may be too wide."]}, "run_times": {"this_property": ["r²SCAN single point with electric field gradients (18 atoms, 120 k-points, spin-polarised): 1.8 min on 16 vCPUs (Intel Xeon)."]}}